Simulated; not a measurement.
{"formula": "BiSb", "space_group": "P2/m", "property": "band gap", "method": {"name": "HSE06, without phonons or spin–orbit coupling, but for the values that name the coupling", "program": "dft", "known_error": "In our tests HSE06 closed several narrow gaps, of up to 0.3 eV, and an optical one of 0.75 eV. A zero can also be false where the real crystal has a lower symmetry."}, "caution": "The crystal's structure or ground state is in some doubt; see the notes after the results.", "values": {"band_gap_eV": 0.0, "band_gap_with_spin_orbit_eV": 0.0}, "structure": {"cell": {"a": 4.667, "b": 4.43, "c": 6.495, "beta": 94.9}, "sites": [["Bi", "2m", 0.0328, 0, 0.2367], ["Sb", "2n", 0.4676, 0.5, 0.2768]], "relaxed_in": "r²SCAN+rVV10", "starting_structure": "a calculated one from the Alexandria database"}, "ground_state": {"method": "r²SCAN+rVV10", "program": "dft", "energy_above_hull_meV_per_atom": 14, "band_gap_eV": 0.0, "band_gap_with_spin_orbit_eV": 0.0, "magnetic_order": "none"}, "notes_on_the_results": {"notes": ["The valence and conduction bands overlap, by at least 0.58 eV.", "When HSE06 is made self-consistent with spin–orbit coupling, any gap is still under 0.05 eV.", "The remaining notes are on the crystal's structure and ground state.", "The crystal lies 14 meV per atom above another structure of this formula, one from the Materials Project in space group R3m."]}, "run_times": {"this_property": ["HSE06 single point with band energies (4 atoms, 108 k-points, bands at 10 k-points): 15 s on 16 vCPUs (AMD EPYC).", "HSE06+SOC single point with band energies (4 atoms, 108 k-points, bands at 3 k-points): 72 s on 16 vCPUs (AMD EPYC).", "Together these used 23 vCPU-minutes."]}}